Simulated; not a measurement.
{"formula": "Zr5In6", "space_group": "Immm", "property": "relaxed structure and formation energy", "method": {"name": "r²SCAN", "program": "dft", "known_error": "On alloys and other crystals with few anions or none in our tests, it missed measured formation enthalpies by 0.05 eV per atom and volumes by 1.5% on average. Its competing phases and elements may have used any of our builds. Put on one zero, their energies agreed within 0.13 meV per atom in nine of ten, but about one magnetic run in fifty ended in another state."}, "notes": ["A learned potential took the relaxation's first steps, and DFT finished it. No distortion of lower symmetry was looked for, except any that an order of spins or orbitals brings, so the crystal may be unstable against one.", "The hull is built from a list of measured and predicted phases of these elements, in the same method. Most of those were relaxed by a learned potential and then loosely by DFT, which in a few left the potential's cell as it was.", "In our tests the cohesive energies of 22 transition metals missed by 0.4 eV per atom on average, and a compound carries its elements' errors in proportion.", "The states at the Fermi level are averaged over about 0.1 eV.", "A label such as Zr1 counts that element's sites, in the structure's order.", "The formation energy is relative to ω-Zr (lower in r²SCAN than its usual form) and tetragonal In.", "Our list of phases has no other structure of this formula, so none was compared."], "caution": "Some of these results are doubtful; see the notes after them.", "structure": {"cell": {"a": 4.85, "b": 7.353, "c": 14.051}, "sites": [["Zr", "2a", 0, 0, 0], ["Zr", "4i", 0, 0, 0.2958], ["Zr", "4j", 0.5, 0, 0.1476], ["In", "4h", 0, 0.197, 0.5], ["In", "8l", 0, 0.2881, 0.1484]], "relaxed_in": "r²SCAN", "before_relaxation": {"source": "a calculated one from the Alexandria database", "space_group": "Immm", "cell": {"a": 4.873, "b": 7.391, "c": 14.08}, "sites": [["Zr", "2a", 0, 0, 0], ["Zr", "4i", 0, 0, 0.2958], ["Zr", "4j", 0.5, 0, 0.1475], ["In", "4h", 0, 0.1975, 0.5], ["In", "8l", 0, 0.2877, 0.1484]]}}, "values": {"formation_energy_eV_per_atom": -0.327, "energy_above_hull_meV_per_atom": 101, "cohesive_energy_eV_per_atom": 4.22, "band_gap_eV": 0.0, "states_at_fermi_level_per_eV_per_atom": 0.53, "unenhanced_sommerfeld_coefficient_mJ_per_K2_per_mol_of_atoms": 1.24, "density_g_per_cm3": 7.59, "volume_Å3_per_atom": 22.78, "magnetic_order": "none", "kind_of_order_is_decided_in_this_method": false, "list_of_orders": [{"order": "parallel spins", "energy_meV_per_magnetic_atom": -1.2}, {"order": "no moments", "energy_meV_per_magnetic_atom": 0}], "dimensions_of_bonding": 3, "is_polar": false, "nearest_neighbours_Å": {"In–In": 2.9, "Zr–In": 2.96}, "neighbours": {"Zr1": "8 In (4 at 2.97 and 4 at 3.29 Å) and 4 Zr at 3.19 Å [cuboctahedron]", "Zr2": "8 In (2 at 2.96, 4 at 2.99 and 2 at 3.21 Å) and 4 Zr (2 at 3.20 and 2 at 3.76 Å)", "Zr3": "8 In (2 at 3.04, 4 at 3.22 and 2 at 3.26 Å) and 6 Zr (2 at 3.19, 2 at 3.20 and 2 at 3.76 Å)", "In1": "5 In (1 at 2.90 and 4 at 3.20 Å) and 6 Zr (2 at 3.04, 2 at 3.21 and 2 at 3.29 Å)", "In2": "7 Zr at 2.96 to 3.26 Å and 3 In (1 at 3.12 and 2 at 3.20 Å)"}, "lowest_mixture_of_other_formulas": [{"formula": "ZrIn", "space_group": "P4/mmm", "share_of_atoms": 0.545, "formation_energy_eV_per_atom": -0.434, "structure_is_from": "the Materials Project"}, {"formula": "Zr2In3", "space_group": "P4/m", "share_of_atoms": 0.455, "formation_energy_eV_per_atom": -0.42, "structure_is_from": "Alexandria"}], "energy_above_that_mixture_meV_per_atom": 101}, "notes_on_the_results": {"notes": ["The magnetic order is undecided, since the lowest states are too close to rank with confidence. One of them has a net moment of 0.4 μB per formula unit, and the values are for another.", "This is the lowest state found from eight collinear starts. The list's distances and energies, per Zr, are from rougher runs with fewer k-points, on the structure relaxed from parallel spins. The differences below zero are too small for those runs to tell, and the lowest had no final run."]}, "run_times": {"relaxation_and_ground_state": ["The learned potential PET-MAD, first guess at the structure, which DFT may not use (11 atoms): 17 s on 4 vCPUs (AMD EPYC).", "r²SCAN single point, 10 runs (11 atoms): from 15 s (135 k-points, light settings) to 78 s (135 k-points, spin-polarised, light settings) on 4 vCPUs (Intel Xeon), summing to 6.5 min.", "r²SCAN single point, 2 runs (22 atoms, 64 k-points, spin-polarised, light settings): 26 to 40 s each on 16 vCPUs (AMD EPYC).", "r²SCAN relaxation (11 atoms, 160 k-points, 6 steps): 8 s on 16 vCPUs (AMD EPYC).", "r²SCAN single point with band energies (11 atoms, 192 k-points, bands at 175 k-points): 23 s on 16 vCPUs (Intel Xeon).", "Together these used 53 vCPU-minutes."]}}